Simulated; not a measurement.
{"formula": "Cs3GdF6", "space_group": "I4/m", "property": "magnetic ground state among collinear orders", "method": {"name": "r²SCAN", "program": "dft", "known_error": "On compounds whose moments are Gd's in our tests, it told rightly whether a magnet has a net moment or is an antiferromagnet in 74 of 88, and gave a net moment to 14 of the 68 antiferromagnets. Its competing phases and elements may have used any of our builds. Put on one zero, their energies agreed within 0.13 meV per atom in nine of ten, but about one magnetic run in fifty ended in another state."}, "notes": ["The moments are spins alone, and a site's is that within a sphere whose radius is about 0.4 of its atom's shortest bond.", "The gap of a halide in r²SCAN is typically 25 to 35% too narrow, by our tests."], "caution": "Some of these results are doubtful; see the notes after them.", "values": {"magnetic_order": "ferromagnetic", "kind_of_order_is_decided_in_this_method": false, "net_moment_μB_per_formula_unit": 7.0, "magnetisation_T": 0.34, "site_moments_μB": {"Gd": 6.84}}, "structure": {"cell": {"a": 6.878, "c": 10.176}, "sites": [["Cs", "2a", 0, 0, 0], ["Cs", "4d", 0, 0.5, 0.25], ["Gd", "2b", 0, 0, 0.5], ["F", "4e", 0, 0, 0.2815], ["F", "8h", 0.2051, 0.3696, 0]], "relaxed_in": "r²SCAN", "starting_structure": "a calculated one from the Alexandria database"}, "ground_state": {"method": "r²SCAN", "program": "dft", "energy_above_hull_meV_per_atom": 9}, "notes_on_the_results": {"notes": ["The lowest orders that were compared lie within 1 meV per magnetic atom of each other, so in this method the crystal would order only below about 10 K, if at all, unless other pairs of spins couple more strongly.", "Another structure of this formula, one built by analogy in space group P2_1/c, lies 7 meV per atom below the crystal.", "The magnetic order is undecided, since the lowest states are too close to rank with confidence. One of them has opposed spins and no net moment, and the values are for another.", "This is the lowest state found from four collinear starts. With the full k-points, and relaxed only where that promised a gain, the best other state, in which the share of Gd–Gd pairs that are opposed is half at 6.88 Å and half at 7.04 Å, lies within 0.1 meV per Gd of it. The gap depends on the order: in r²SCAN and on the same k-points, another state, with opposed spins and no net moment, has a gap that is 0.06 eV wider."]}}